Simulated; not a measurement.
{"formula": "Co2FeSe4", "space_group": "C2/m", "property": "magnetocrystalline anisotropy and orbital moments", "method": {"name": "r²SCAN with spin–orbit coupling, in the projected form, by second variation, summed by tetrahedra", "program": "dft", "known_error": "On 20 ferromagnetic metals in our tests, given their measured structures and orders, it had the measured easy direction for 16 and the anisotropy constant within a factor of two for 10, but another order can reverse its sign. r²SCAN has no unique form for spins that can tilt. On 60 random magnets with small cells, in the DFT code but with smearing, older PAW data and coarser k-meshes, the spin–orbit part in its multicollinear form, which we trust less, differed from the projected form's by a median of 21%, and had the other sign for 6. In the projected form, second variation came within 10% of self-consistent runs for 56 of the 58 of those that had both."}, "notes": ["The anisotropy is for 0 K, and includes the dipolar energy. We haven't tested the orbital moments against measurements.", "An element's sites are numbered as they come in the structure.", "The remaining notes are on the crystal's structure and ground state.", "A non-collinear magnetic order, of which none was calculated, may be lower.", "Without a U, r²SCAN can turn an insulating sulfide or selenide with moments into a metal, as r²SCAN did GaV₄S₈ in our tests, though most such metals had no gap in HSE06 either.", "r²SCAN can give a metal moments that are too large, or that the real one lacks, and can choose the wrong order."], "structure": {"cell": {"a": 12.783, "b": 3.553, "c": 6.175, "beta": 119.62}, "sites": [["Co", "4i", 0.2551, 0, 0.2657], ["Fe", "2a", 0, 0, 0], ["Se", "4i", 0.1377, 0, 0.4657], ["Se", "4i", 0.363, 0, 0.0329]], "relaxed_in": "r²SCAN", "starting_structure": "a calculated one from the Materials Project"}, "values": {"anisotropy_constant_MJ_per_m3": 0.22, "anisotropy_energy_meV_per_magnetic_atom": 0.17, "easy_axis": "[0.01 0 1]", "hard_axis": "[101]", "direction_is_clear_of_the_k_point_error": true, "orbital_moments_μB": {"spins along [0.01 0 1]": {"Co": 0.016, "Fe": 0.068, "Se1": 0.004, "Se2": 0.002}, "spins along b": {"Co": 0.023, "Fe": 0.056, "Se1": 0.002, "Se2": 0.0}}}, "ground_state": {"method": "r²SCAN", "program": "dft", "energy_above_hull_meV_per_atom": 64, "magnetic_order": "antiferromagnetic"}, "notes_on_the_results": {"notes": ["In the calculated order, spins are parallel out to 6.17 Å, and opposed in all of the Fe–Fe pairs at 6.57 Å and in all at 6.63 Å. The real crystal's pattern can be another.", "Spin–orbit coupling is added to the collinear state by second variation. In r²SCAN the spin moments within atomic spheres are Co ±0.27, Fe ±3.14, Se2 ±0.05 μB.", "The easiest direction is [0.01 0 1]. Spins along b cost 0.166 meV per magnetic atom more, and along [101], the hardest, 0.494. The barrier between the first two is K = 0.218 MJ/m³, to within about 0.027 from the k-points and how they are summed.", "In meV per magnetic atom, the energy along b less that along [0.01 0 1] is made of +0.175 from spin–orbit coupling in second variation with smearing, +0.019 from removing the smearing and −0.029 from the dipolar fields between the atoms (without a sample's shape). Half the change in each element's spin–orbit energy is Co −0.154, Fe +0.359, Se −0.042. That splits what two elements cause together equally between them, and would add up to the first part if second order were exact.", "Orbital moments are means over a site's atoms, projected on orthogonalised (Löwdin) atomic orbitals, in second variation, and positive where parallel to the atom's spin.", "The dipolar part is summed over the spin density of the run without spin–orbit coupling. It leaves out each atom's field on itself, taking an atom to be all the points that lie nearest to it. With touching spheres as the atoms, it would be −0.028 meV per magnetic atom, in place of −0.029.", "In its projected form, r²SCAN sees the spin density only along the direction that is being tested, so a tilt of the spins away from that direction has no exchange field.", "The finest k-mesh has 1,296 points. The directions' energies are summed on it by tetrahedra, which have no smearing but converge more slowly with the k-mesh. The density, the spin and orbital moments and the elements' shares have a Gaussian smearing of 0.1 eV. The PAW data and the cutoff, of 561 eV, are the defaults of the DFT code."]}, "run_times": {"this_property": ["r²SCAN single point (14 atoms, 162 k-points, spin-polarised): 28 s on 8 vCPUs (Intel Xeon).", "NumPy and SciPy, dipolar sum over the spin density: 4 s on 8 vCPUs (Intel Xeon).", "r²SCAN single point with force-theorem magnetic anisotropy, continued from the converged state (14 atoms, 162 k-points, 1,296-point k-mesh for the non-self-consistent bands, spin-polarised): 6.8 min on 8 vCPUs (Intel Xeon).", "Together these used 59 vCPU-minutes."]}}